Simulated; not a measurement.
{"formula": "Al2Se5", "space_group": "C2/m", "property": "relaxed structure and formation energy", "method": {"name": "r²SCAN+rVV10", "program": "dft", "known_error": "On layered crystals in our tests, it missed measured formation enthalpies by 0.08 eV per atom and volumes by 1.9% on average. Its competing phases and elements may have used any of our builds. Put on one zero, their energies agreed within 0.13 meV per atom in nine of ten, but about one magnetic run in fifty ended in another state."}, "notes": ["The hull is built from a list of measured and predicted phases of these elements, in the same method. Most of those were relaxed by a learned potential and then loosely by DFT, which in a few left the potential's cell as it was.", "A label such as Se1 counts that element's sites, in the structure's order.", "The formation energy is relative to fcc Al and trigonal Se.", "Our list of phases has no other structure of this formula, so none was compared.", "The gap in r²SCAN+rVV10 is typically 20 to 30% too narrow, by our tests."], "caution": "Some of these results are doubtful; see the notes after them.", "values": {"formation_energy_eV_per_atom": -0.676, "energy_above_hull_meV_per_atom": 36, "cohesive_energy_eV_per_atom": 3.68, "band_gap_eV": 1.53, "gap_is_direct": false, "least_direct_gap_eV": 1.75, "density_g_per_cm3": 4.27, "volume_Å3_per_atom": 24.95, "magnetic_order": "none", "dimensions_of_bonding": 2, "is_polar": false, "nearest_neighbours_Å": {"Al–Se": 2.34, "Se–Se": 2.67}, "neighbours": {"Al": "4 Se (1 at 2.34, 2 at 2.44 and 1 at 2.45 Å) [AlSe₄ tetrahedron, angles 99 to 121°]", "Se1": "4 Se at 2.67 Å", "Se2": "3 Al (2 at 2.44 and 1 at 2.45 Å)", "Se3": "1 Al at 2.34 Å and 2 Se at 2.67 Å"}, "shortest_distances_of_other_pairs_Å": {"Al–Al": 3.16}, "lowest_mixture_of_other_formulas": [{"formula": "Al2Se3", "space_group": "Pnma", "share_of_atoms": 0.714, "formation_energy_eV_per_atom": -0.996, "structure_is_by_analogy": true}, {"formula": "Se", "share_of_atoms": 0.286}], "energy_above_that_mixture_meV_per_atom": 36}, "structure": {"cell": {"a": 12.763, "b": 3.777, "c": 9.018, "beta": 126.53}, "sites": [["Al", "4i", 0.3734, 0, 0.6049], ["Se", "2a", 0, 0, 0], ["Se", "4i", 0.1794, 0, 0.5996], ["Se", "4i", 0.4168, 0, 0.1169]], "relaxed_in": "r²SCAN+rVV10", "before_relaxation": {"source": "a calculated one from the Alexandria database", "space_group": "C2/m", "cell": {"a": 14.433, "b": 3.81, "c": 9.747, "beta": 129.88}, "sites": [["Al", "4i", 0.3648, 0, 0.6068], ["Se", "2a", 0, 0, 0], ["Se", "4i", 0.1876, 0, 0.5919], ["Se", "4i", 0.4356, 0, 0.1191]]}}, "notes_on_the_results": {"notes": ["A learned potential took the relaxation's first steps, and DFT finished it. Its relaxation looked for no distortion of lower symmetry, except any that an order of spins or orbitals brings. A separate calculation of its harmonic phonons, in the same method, gave an imaginary mode. That may mean that the crystal would distort at 0 K. These values are for the structure as given.", "Through its 4 Se, Al shares edges with 2 Al, and corners with 2 Al (Al–Se–Al 102°).", "The strongest bonds, judged by their lengths, form layers, and the shortest contact between those is Se–Se at 3.80 Å.", "The Al₂Se₃ in the mixture lies 5 meV per atom below a measured form, which is in space group Cc (COD 2310488).", "No moments survive from a start with parallel spins.", "The band gap is indirect, from the zone-boundary point k = (0, 0, 0.5) to a point near k = (0.48, 0, −0.35). The least direct gap lies at the zone-boundary point k = (0, 0, 0.5). Here k is in the reciprocal axes of the conventional cell."]}, "run_times": {"relaxation_and_ground_state": ["The learned potential PET-MAD, first guess at the structure, which DFT may not use (7 atoms): 11 s on 4 vCPUs (Intel Xeon).", "r²SCAN+rVV10 single point (7 atoms, 60 k-points, spin-polarised): 11 s on 4 vCPUs (AMD EPYC).", "r²SCAN+rVV10 relaxation (7 atoms, 60 k-points, 8 steps): 15 s on 4 vCPUs (AMD EPYC).", "r²SCAN+rVV10 relaxation (7 atoms, 240 k-points, 4 steps): 10 s on 16 vCPUs (AMD EPYC).", "r²SCAN+rVV10 single point with band energies (7 atoms, 60 k-points, bands at 116 k-points): 7 s on 16 vCPUs (AMD EPYC).", "r²SCAN+rVV10 single point with band energies, 4 runs (7 atoms, 60 k-points): from 6 s to 7 s (both of those: bands at 10 k-points) on 4 vCPUs (AMD EPYC), summing to 27 s.", "Together these used 8.8 vCPU-minutes."]}}